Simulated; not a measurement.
{"formula": "CsMnTiBr6", "space_group": "C2", "property": "orbital make-up of the electronic states", "method": {"name": "r²SCAN+U+rVV10 (U = 1.7 eV on Mn and 1.4 eV on Ti), with Löwdin's projections of the states", "program": "our DFT code", "known_error": "In our tests on eleven compounds of Cr to Ni, VASP's U, which acts on other orbitals than our DFT code's, gave the d states 1 to 9 points more of the valence edge, in one made the lowest empty state another band's, and moved the d states' centre up by up to 0.4 eV and the anion's p down by up to 0.6 in the five where those were compared, while another choice of orbitals often changes a share by 10 to 60% of itself."}, "notes": ["Our DFT code projects the states on free atoms' orbitals, made orthogonal by Löwdin's method, and our own script averages over energy, so counts and shares are approximate.", "A shell's centre is the mean energy of the middle 80% of its filled states, over all its element's atoms, and its marks are the means around their 10% and 90% points. Its count includes its share of the bonds, so a formally empty shell has one too.", "Energies are from the valence-band top, and states are counted down to −12 eV, or −17 for Cs 5p, Ti 3d and Br 4p. A shell may have gaps between its marks, so its centre is a mean and needn't be a level. Weight in a distant band can pull a mark far out, and the centre too.", "The U lowers the filled states of the shell that it acts on and raises the empty ones, so these figures depend on its size.", "The shares of the highest filled and the lowest empty state are means over any states that are degenerate with them. Those within 0.3 eV can differ, since a flatter band nearby can outweigh that state.", "The rest of the states lies in shells that aren't named, such as most elements' outer s, or in no orbital, as between the atoms. Most metals' empty p shells aren't projected on, so their neighbours' counts and shares take in part of that weight.", "The empty d shell of Cs isn't projected on, so the other atoms' shares take in part of that weight.", "These states are calculated without spin–orbit coupling, which would split Br 4p and Cs 5p.", "The remaining notes are on the crystal's structure and ground state.", "The crystal's structure is within 0.1 Å of space group P312.", "In our tests on five chlorides and bromides, the gap in r²SCAN with a U was up to 1.5 eV too narrow.", "r²SCAN+U+rVV10 can choose the wrong magnetic order, or give one to a crystal that really has none.", "With a U, an order of the d orbitals can distort a crystal far more than it really does."], "caution": "The crystal's structure or ground state is in some doubt; see the notes after the results.", "structure": {"cell": {"a": 6.828, "b": 11.779, "c": 8.095, "beta": 90.37}, "sites": [["Cs", "2a", 0, 0, 0], ["Mn", "2b", 0, 0.6698, 0.5], ["Ti", "2b", 0, 0.3328, 0.5], ["Br", "4c", 0.1355, 0.4959, 0.6841], ["Br", "4c", 0.1761, 0.185, 0.6851], ["Br", "4c", 0.1923, 0.8178, 0.6899]], "relaxed_in": "r²SCAN+U+rVV10 (U = 1.7 eV on Mn and 1.4 eV on Ti)", "starting_structure": "a calculated one from the Alexandria database"}, "values": {"filled_shells": {"Cs 5p": {"electrons_per_atom": 6.0, "centre_eV": -7.67, "lower_mark_eV": -7.7, "upper_mark_eV": -7.6}, "Mn 3d": {"electrons_per_atom": 5.2, "centre_eV": -3.57, "lower_mark_eV": -4.4, "upper_mark_eV": -1.4}, "Ti 3d": {"electrons_per_atom": 2.4, "centre_eV": -2.08, "lower_mark_eV": null, "upper_mark_eV": -0.1}, "Br 4p": {"electrons_per_atom": 5.5, "centre_eV": -2.44, "lower_mark_eV": -4.0, "upper_mark_eV": -1.2}}, "shares_within_0.3_eV_of_the_valence_band_top_percent": {"Ti 3d": 67, "Br 4p": 29, "Mn 3d": 2, "the rest": 2}, "shares_within_0.3_eV_of_the_conduction_band_bottom_percent": {"Ti 3d": 87, "Br 4p": 11, "the rest": 3}, "shares_of_the_highest_filled_state_percent": {"Ti 3d": 65, "Br 4p": 32, "Mn 3d": 2, "the rest": 1}, "shares_of_the_lowest_empty_state_percent": {"Ti 3d": 86, "Br 4p": 10, "the rest": 4}, "other_spins_edge_below_the_valence_band_top_eV": 1.2, "other_spins_edge_above_the_conduction_band_bottom_eV": 0.7, "top_and_bottom_have_opposite_spins": false}, "ground_state": {"method": "r²SCAN+U+rVV10", "program": "our DFT code", "energy_above_hull_meV_per_atom": 53, "magnetic_order": "ferromagnetic", "kind_of_order_is_decided_in_this_method": false}, "notes_on_the_results": {"notes": ["Part of Ti 3d lies far down, among the s bands, which pull its lower mark down to −5.7 eV, so that isn't given as a value.", "The highest energy at which Cs 5p holds most of the states is −7.59 eV, and the next band begins 2.95 eV above that.", "The remaining notes are on the crystal's structure and ground state.", "The crystal's relaxation began in space group P312 with 9 atoms in the primitive cell, and didn't keep that symmetry.", "The magnetic order is undecided, since the lowest states are too close to rank with confidence.", "The electrons with a U may settle in several states, and this is the lowest that a search found in this cell."]}, "run_times": {"this_property": ["Our DFT code, r²SCAN+U+rVV10 single point with density of states (9 atoms, 75 k-points, 700-point k-mesh for the density of states, spin-polarised): 1.7 min on 16 vCPUs (Intel Xeon)."]}}